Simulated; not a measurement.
{"property": "migration barrier of a dopant or an impurity", "host": "ZrO2", "host_structure": "monoclinic", "guest": "H", "defect": "interstitial H", "charge": -1, "unpaired_electrons": 0, "choice_of_charge": "A rough first look in r²SCAN tried the charges +1 and −1. This one was taken as the lowest of those over part of the gap. It needn't be the stable one at a given Fermi level.", "definition": "The highest point of the lowest path that was found on which the guest can travel without end in at least one direction, counted from the defect's lowest form (a form is a relaxed local minimum), at a fixed charge and spin. As for diffusion in equilibrium, the path needn't pass through that form, though a guest that starts there has to get out of it first. The guest may take a host atom's site while that atom stays beside it (within 3.3 Å for the lowest form, unless the path has a lower one, and about 4.7 Å on the way, or 0.3 Å more in the larger cell). It leaves out the energy to form the defect, and any trapping at others.", "method": "Plane-wave PAW DFT in our DFT code, on the host's r²SCAN lattice, with the supercell fixed and all atoms free. Forms were relaxed from many starts and joined by climbing-image elastic bands, in r²SCAN at 420 eV, in 96 sites with one mean-value k-point. The search then went on from its low forms and hops in 240 sites with the Γ point. In all it took 94 relaxations and 67 bands in r²SCAN. r²SCAN's barrier is from single points on the deciding structures, at 520 eV with one mean-value k-point. HSE06's adds to each of those the change from r²SCAN to HSE06 in the 96-site cell, where both relaxed the forms and the bands. HSE06 had no search of its own. The barrier has no spin polarisation. Single points at 420 eV, with the searches' k-points, then tested the lowest form and the highest saddle against r²SCAN's triplet and, if that lay under 2.5 eV above, against a start with opposite spins. Warnings about magnetism can come from those. A charged cell has a uniform background, and no correction, which would nearly cancel in a barrier. There is no zero-point, thermal, spin–orbit or added dispersion term.", "known_errors": "Against measured barriers of interstitials, r²SCAN missed 13 in covalent semiconductors, mostly silicon, by 0.11 eV on average (at worst 0.75 too low); 5 of H, Li and He in TiO₂, SnO₂ and In₂O₃ by 0.42 eV on average (at worst 1.15 too low); and 10 loosely measured ones, most in nitrides, by 0.43 eV on average (at worst 1.15 too low). HSE06 did about as well. None was of a halogen or in HfO₂, ZrO₂ or Al₂O₃, and a measured barrier can include trapping or be along a harder direction. The search can miss a lower form or path. A second one, with other random starts and twice the effort, moved 3 of 97 barriers by over 0.1 eV. VASP, on the same structures, came within 0.02 eV of 18 r²SCAN barriers of closed-shell defects in hosts with a gap, on average, and 0.11 at worst.", "migration_barrier_eV": {"r2SCAN": 1.49, "HSE06": 1.5}, "r2SCAN_barrier_is_for_travel": "within the (1 0 0) plane", "directions": {"about": "These are r²SCAN's as relaxed, and those by extent count from form A. Directions and planes are in the conventional cell, and stand for their equivalents, which together may span more dimensions than one path does. All but the lowest had a lighter search, and so are upper bounds.", "r2SCAN_barriers_by_extent_of_travel_eV": {"within the (1 0 0) plane": 1.49, "in all three dimensions": 2.06}}, "path": {"about": "Structures and energies here are r²SCAN's as relaxed, before the final single points, and energies count from form A. A letter stands for all of a form's copies by symmetry, and a hop may be taken either way. Up to five of the lowest forms are listed, with those on the path. Other atoms than those named may lie well off their sites.", "forms": {"A": {"r2SCAN_energy_eV": 0.0, "is": "H between the sites. Nearest to the guest are 2 Zr at 2.00 Å and 4 O at 2.16 to 2.25 Å."}, "B": {"r2SCAN_energy_eV": 0.62, "is": "H 0.9 Å from a site of O, with a displaced O atom 2.2 Å from it. Nearest to the guest are 3 Zr at 2.09 to 2.22 Å, 2 O at 2.16 to 2.23 Å and 4 O at 2.52 to 2.58 Å."}, "C": {"r2SCAN_energy_eV": 2.07, "is": "H between the sites. Nearest to the guest are 1 O at 0.98 Å."}}, "hops": [{"hop": 1, "between": ["A", "A"], "largest_moves": "H by 4.1 Å", "r2SCAN_energies_along_it_eV": [0.0, 0.38, 0.64, 1.15, 1.49, 1.27, 0.96, 0.48, 0.0], "is_the_highest": true}], "a_sequence_of_hops_that_repeats": [1], "at_the_highest_saddle": "Nearest to the guest are 2 Zr at 1.85 to 1.88 Å and 4 O at 1.96 to 2.13 Å."}, "r2SCAN_as_relaxed_by_sites_in_the_supercell_eV": {"96": 1.52, "240": 1.49, "96, for the larger cell's form and saddle": 1.52}, "structures": {"about": "The cells are the host's r²SCAN ones. The atoms are those within 4.5 Å of the guest, in Å from it, as r²SCAN relaxed them. The saddle needn't lie beside the lowest form.", "space_group": "P2_1/c (14)", "conventional_cell_ang": [[5.154, 0.0, 0.0], [0.0, 5.226, 0.0], [-0.872, 0.0, 5.259]], "supercell_ang": [[-3.41, 10.451, -10.518], [3.41, 10.451, 10.518], [14.59, 0.0, 5.259]], "lowest_form": ["H 0.00 0.00 0.00", "Zr -0.04 1.93 -0.51", "Zr -0.51 -0.10 1.93", "O 1.34 0.76 -1.52", "O -1.87 1.02 0.44", "O -1.25 -1.68 0.64", "O 0.60 1.59 1.48", "Zr -2.27 -0.53 -0.98", "O 1.66 -2.04 -0.33", "O -1.18 0.97 -2.21", "O -0.70 -1.67 -2.00", "O 1.23 -1.17 2.28", "Zr 2.86 -0.53 -1.05", "Zr -0.08 -3.15 -0.59", "Zr 0.40 -0.08 -3.24", "O 1.66 3.17 -0.27", "O 3.50 0.95 0.39", "O 2.10 -1.23 -2.95", "O -2.10 1.02 3.04", "Zr 2.41 2.54 1.63", "O -1.18 3.65 0.63", "Zr 2.41 -2.70 1.60", "O -1.61 -1.68 3.24", "O 0.23 0.52 3.95", "Zr -2.76 2.52 1.63", "O 0.68 -3.80 1.32", "O -3.52 -2.06 -0.31", "O -0.74 3.51 -1.99", "Zr -2.78 -2.73 1.63", "O -4.04 0.55 -1.29", "O 3.99 -1.59 0.62", "O -3.04 -1.19 -2.92", "O 3.07 1.03 3.02"], "highest_saddle": ["H 0.00 0.00 0.00", "Zr 0.62 -1.07 1.38", "Zr -1.64 -0.63 -0.67", "O -0.63 0.98 -1.58", "O -1.35 -0.29 1.52", "O 1.99 0.53 0.18", "O -0.19 -2.08 -0.38", "Zr 1.17 1.96 -1.22", "O 1.37 0.39 2.81", "O 2.29 -2.20 0.42", "O -0.43 2.52 2.07", "Zr -2.23 1.51 1.89", "O 2.26 0.38 -2.44", "O -3.32 0.49 0.20", "O -0.40 -2.69 2.16", "O 0.00 3.50 -0.52", "Zr 3.44 -0.67 -0.78", "O -2.89 -2.26 0.44", "Zr 1.18 -3.30 -1.21", "Zr 2.99 1.51 1.83", "O -2.90 0.42 -2.45", "O 2.31 3.03 0.43", "O -2.38 -2.13 -2.18", "Zr -1.32 1.53 -3.46", "O 0.41 -2.59 -3.10", "O 0.44 2.61 -3.17", "O 2.75 -2.15 -2.20", "O -0.12 0.00 -4.14", "O -2.84 3.00 0.43", "O 1.91 -2.17 3.09", "O -1.50 0.98 3.88", "Zr 1.61 -1.10 -3.85", "O 4.21 -0.01 1.15", "Zr 0.73 4.11 1.42", "Zr 0.30 1.95 4.04"]}, "warnings_in_any_run_including_those_set_aside": {"cutoff_below_recommended": "The cutoff of 420 eV is below the recommended 500 eV.", "barrier_in_doubt": "The path is highest at an end point, so it has no barrier, to the accuracy of force_tolerance.", "neb_end_point": "The last end point is at least 0.587 eV higher than another geometry on the same side of the energy maximum, so the barrier from this end point is underestimated."}, "run_times": ["a first look at one charge, with several r²SCAN relaxations side by side, in our DFT code (97 atoms): 209 s on 16 vCPUs (AMD EPYC).", "a stretch of the search, which is many r²SCAN relaxations and elastic bands, in our DFT code, 3 runs (97 to 241 atoms): 1,339 to 6,785 s each on 16 vCPUs (AMD EPYC).", "r²SCAN single point, in our DFT code, 2 runs (97 atoms): 20 to 22 s each on 16 vCPUs (AMD EPYC).", "r²SCAN single point, at the higher cutoff and on the finer mesh, in our DFT code, 2 runs (241 atoms): 73 to 81 s each on 16 vCPUs (AMD EPYC).", "relaxations in r²SCAN and then in HSE06, in our DFT code (97 atoms): 93 s on 16 vCPUs (AMD EPYC).", "elastic bands in r²SCAN and then in HSE06, with their ends' relaxations, in our DFT code (97 atoms): 555 s on 16 vCPUs (AMD EPYC).", "HSE06 single point, in our DFT code (97 atoms): 65 s on 16 vCPUs (AMD EPYC).", "r²SCAN single points that test a closed shell against spin-polarised states, in our DFT code, 3 runs (97 to 241 atoms): 60 to 169 s each on 16 vCPUs (AMD EPYC)."]}